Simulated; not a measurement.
{"kind": "a ferroelectric domain wall in a random alloy", "material": "Zn₀.₈₃₃Mg₀.₁₆₇O", "phase": "wurtzite (P6₃mc), whose non-polar parent has flat hexagonal layers. That phase is assumed, and needn't be the stable one, nor switch in practice", "condition": "on its own relaxed lattice", "wall": "180° wall on (11-20), the armchair inversion boundary", "method": "Plane-wave PAW DFT at 0 K, with no applied field and no zero-point energy, in the DFT code, whose builds are named with the runs below. The main method is r²SCAN+rVV10, on whose forces the structures were relaxed. The periodic cell has 240 sites and two walls, and is 24 Å long. It holds one random arrangement (number 1), with the guests spread evenly over the planes, and its lattice is the single domain's, relaxed in the host's shape. The wall's energy is the mean of four walls, from two cells in which the domains have changed places, so that the alloy's local preference for either domain cancels. One wall was then put at four places, 1.6 Å apart, which climbing elastic bands join, with the wall held flat, so that all the rows of atoms in one plane reverse together. A wall that moves row by row meets lower barriers. The learned potential PET-MAD proposed starts and steps. It relaxed 6 shaken copies of each single domain, 11 of each place of the wall and several starting paths for each band, and DFT tried the lowest. A copy of a single domain in which a row had reversed wasn't counted, though in a rich alloy one can be lower. The values in r²SCAN, PBEsol, LDA and HSE06 are single points on the main method's structures, stretched as each one's lattice of the pure host is, which tend to agree better than separate relaxations would. In a rich alloy the pure host's stretch leaves the other methods under stress. The DFT code's energies are on a shifted 2×2×1 k-mesh, at a cutoff of 540 eV (510 in HSE06). Its search for lower electronic states was on for each of those points, which were closed shells, without spin.", "numerical_checks": "One arrangement in a small cell is only a sample. Along one series of AlScN the wall's energy strayed from a smooth trend by up to about 20%. Barriers hold only for the cell that is named, since in AlN eight lone defects' effects on one changed by 100% of their mean size, on average, in a cell of twice the area.", "series": ["The 180° wall on (11-20), the armchair inversion boundary, in ZnO alloyed with Mg, in arrangement 1, changing the share of its Zn that is replaced", "The 180° wall on (11-20), the armchair inversion boundary, in ZnO with about 17% of its Zn replaced, in arrangement 1, changing the guests"], "lab_check": "No measured barrier or binding energy was found, nor any directly measured wall energy, so those are unchecked. The main method met five of six marks on walls' structure and gap, which were set beforehand. At GaN's (10-10) wall one domain's Ga layers lie 7.5 pm along c from the other's N layers, against a measured 8 ± 1 (7% less), and the wall expands by 4.7 pm, against 0 ± 4, which is the miss (1.7% of the planes' spacing; Labat et al., doi:10.1021/acsnano.5b03857). That plane is lower than (11-20), as is seen. The gap there is unchanged within 0.4%, where luminescence suggests a fall of 0.55% (arXiv:1607.04036). That met its mark only barely, so small changes of a gap shouldn't be trusted. In GaN with 31% Sc, the steps between facing columns are 2% larger for the metals, and 15% smaller for N, than those imaged in a film that its authors modelled at that share (arXiv:2312.08645).", "wall_energy_mJ_per_m2": {"r²SCAN+rVV10": 205, "r²SCAN": 187, "PBEsol": 181, "LDA": 208, "HSE06": 164}, "mean_barrier_of_the_three_steps_in_both_directions_mJ_per_m2": {"r²SCAN+rVV10": 126, "r²SCAN": 125, "PBEsol": 123, "LDA": 137, "HSE06": 125}, "agreement": "The methods agree on the sign of the wall's energy, and span 21% of the largest value. The methods agree on the sign of the mean barrier to one step of the wall, and span 10% of the largest value.", "frame": "The wall lies in the xy plane, with the domain A above it and B below, and a step moves it upwards, so that B grows. From the non-polar parent, A's cations are shifted against its anions towards +x, and B's towards −x, and at a 90° wall both towards +z as well. A row is a line of atoms along x.", "steps": [{"band": 1, "cations_in_the_rows_that_reverse": {"Zn": 7, "Mg": 1}, "barrier_upwards_and_downwards_eV": {"r²SCAN+rVV10": [0.915, 0.916], "r²SCAN": [0.909, 0.91], "PBEsol": [0.905, 0.904], "LDA": [0.989, 0.987], "HSE06": [0.911, 0.915]}}, {"band": 2, "cations_in_the_rows_that_reverse": {"Zn": 6, "Mg": 2}, "barrier_upwards_and_downwards_eV": {"r²SCAN+rVV10": [0.908, 0.888], "r²SCAN": [0.905, 0.884], "PBEsol": [0.869, 0.846], "LDA": [0.942, 0.916], "HSE06": [0.923, 0.899]}}, {"band": 3, "cations_in_the_rows_that_reverse": {"Zn": 7, "Mg": 1}, "barrier_upwards_and_downwards_eV": {"r²SCAN+rVV10": [0.924, 0.928], "r²SCAN": [0.918, 0.921], "PBEsol": [0.911, 0.914], "LDA": [0.992, 0.996], "HSE06": [0.916, 0.922]}}], "in_r²SCAN+rVV10": {"lattice_Å": {"a": 3.232, "c": 5.178}, "shift_between_the_domains_as_a_share_of_the_pure_host's": 0.983, "wall's_area_in_the_cell_Å2": 115.9, "pure_host's_wall_energy_mJ_per_m2": 213, "bonds_and_charges": {"about": "An ion's neighbours are the counter-ions within 1.27 times the mean of its three shortest bonds.", "in_a_single_domain": {"Zn": {"ions_by_number_of_neighbours": {"4": 100}, "shortest_mean_longest_bond_Å": [1.959, 1.969, 1.983], "least_and_most_Bader_charge": [1.28, 1.29]}, "O": {"least_and_most_Bader_charge": [-1.6, -1.29]}, "Mg": {"ions_by_number_of_neighbours": {"4": 20}, "shortest_mean_longest_bond_Å": [1.951, 1.959, 1.972], "least_and_most_Bader_charge": [1.73, 1.74]}}, "within_2.9_Å_of_the_walls": {"Zn": {"ions_by_number_of_neighbours": {"4": 54}, "shortest_mean_longest_bond_Å": [1.929, 1.968, 2.043], "least_and_most_Bader_charge": [1.27, 1.29]}, "O": {"least_and_most_Bader_charge": [-1.62, -1.29]}, "Mg": {"ions_by_number_of_neighbours": {"4": 10}, "shortest_mean_longest_bond_Å": [1.929, 1.956, 1.998], "least_and_most_Bader_charge": [1.74, 1.74]}}}}, "gap_on_the_k-mesh,_which_misses_Γ,_in_a_single_domain_and_with_the_walls_eV": {"r²SCAN+rVV10": [2.22, 2.24], "HSE06": [3.46, 3.48]}, "structure_in_r²SCAN+rVV10": {"about": "The atoms within 2.9 Å of the plane where the domains were joined, in Å.", "cell": [[10.356, 0.0, 0.0], [0.0, 11.196, 0.0], [0.006, 2.793, 24.388]], "atoms": ["Zn -0.437 4.578 -2.451", "Zn 2.163 6.439 -2.462", "O 0.187 6.437 -2.466", "O 2.798 4.577 -2.465", "Zn -0.441 10.174 -2.459", "Zn 2.155 0.834 -2.450", "O 0.183 0.842 -2.455", "O 2.801 10.177 -2.465", "Mg 4.764 4.584 -2.441", "Zn 7.330 6.448 -2.449", "O 5.358 6.444 -2.464", "O 7.944 4.579 -2.461", "Mg 4.767 10.190 -2.468", "Zn 7.331 0.856 -2.461", "O 5.360 0.847 -2.456", "O 7.941 10.179 -2.458", "Zn -0.410 1.793 -0.861", "Zn 2.195 3.618 -0.879", "O 0.171 3.636 -0.852", "O 2.795 1.777 -0.862", "Zn -0.377 7.391 -0.863", "Zn 2.203 9.228 -0.873", "O 0.174 9.244 -0.858", "O 2.754 7.376 -0.856", "Mg 4.793 1.799 -0.855", "Zn 7.363 3.633 -0.857", "O 5.333 3.651 -0.843", "O 7.906 1.777 -0.838", "Zn 4.797 7.399 -0.855", "Zn 7.377 9.217 -0.849", "O 5.344 9.251 -0.863", "O 7.948 7.371 -0.850", "Zn 0.217 10.190 0.862", "Zn 2.833 0.822 0.858", "O -0.370 0.841 0.864", "O 2.248 10.178 0.852", "Zn 0.231 4.589 0.869", "Zn 2.803 6.434 0.866", "O -0.334 6.436 0.854", "O 2.266 4.570 0.849", "Zn 5.392 10.185 0.865", "Mg 7.995 0.827 0.872", "O 4.874 0.855 0.858", "O 7.427 10.177 0.857", "Mg 5.404 4.596 0.863", "Zn 7.992 6.419 0.869", "O 4.832 6.442 0.854", "O 7.402 4.579 0.874", "Zn 0.258 7.375 2.461", "Zn 2.841 9.247 2.463", "O -0.358 9.238 2.463", "O 2.232 7.376 2.472", "Zn 0.273 1.780 2.456", "Zn 2.858 3.640 2.464", "O -0.357 3.638 2.463", "O 2.249 1.768 2.463", "Zn 5.431 7.386 2.444", "Zn 8.019 9.221 2.440", "O 4.816 9.246 2.474", "O 7.407 7.363 2.472", "Mg 5.421 1.770 2.487", "Zn 8.021 3.625 2.470", "O 4.828 3.630 2.457", "O 7.384 1.771 2.463"]}, "run_times": ["r²SCAN+rVV10 relaxation of the unit cell, with starts or steps proposed by the learned potential PET-MAD, and its Berry phases (4 atoms): 22 s on 8 vCPUs (AMD EPYC).", "r²SCAN+rVV10 relaxations and elastic bands of a clean wall in the DFT code, with starts or steps proposed by the learned potential PET-MAD (60 atoms): 844 s on 8 vCPUs (AMD EPYC).", "r²SCAN+rVV10 single points, with a search for lower electronic states (60 atoms): 84 s on 8 vCPUs (AMD EPYC).", "r²SCAN+rVV10 relaxations of the alloy's two single domains, in the DFT code, with starts or steps proposed by the learned potential PET-MAD (240 atoms): 544 s on 16 vCPUs (AMD EPYC).", "r²SCAN+rVV10 relaxations of the alloy with the wall at one place, in the DFT code, with starts or steps proposed by the learned potential PET-MAD, 5 runs (240 atoms): 210 to 303 s each on 16 vCPUs (AMD EPYC, Intel Xeon, Intel Xeon 6975P-C).", "r²SCAN+rVV10 elastic bands of one step of the wall, in the DFT code, with starts or steps proposed by the learned potential PET-MAD, 3 runs (240 atoms): 2,021 to 10,151 s each on 16 vCPUs (AMD EPYC, Intel Xeon, Intel Xeon 6975P-C).", "r²SCAN+rVV10 single points, with a search for lower electronic states (240 atoms): 679 s on 16 vCPUs (AMD EPYC).", "r²SCAN relaxation of the unit cell, with starts or steps proposed by the learned potential PET-MAD, and its Berry phases (4 atoms): 23 s on 8 vCPUs (AMD EPYC).", "r²SCAN single points, with a search for lower electronic states (240 atoms): 3,111 s on 16 vCPUs (Intel Xeon).", "PBEsol relaxation of the unit cell, with starts or steps proposed by the learned potential PET-MAD, and its Berry phases (4 atoms): 19 s on 8 vCPUs (AMD EPYC).", "PBEsol single points, with a search for lower electronic states (240 atoms): 2,127 s on 16 vCPUs (Intel Xeon).", "LDA relaxation of the unit cell, with starts or steps proposed by the learned potential PET-MAD, and its Berry phases (4 atoms): 22 s on 8 vCPUs (AMD EPYC).", "LDA single points, with a search for lower electronic states (240 atoms): 1,850 s on 16 vCPUs (Intel Xeon).", "HSE06 relaxation of the unit cell, with starts or steps proposed by the learned potential PET-MAD (4 atoms): 25 s on 8 vCPUs (AMD EPYC).", "HSE06 single points, with a search for lower electronic states (240 atoms): 291 s on one H100."]}